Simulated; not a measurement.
{"formula": "Ba2FeGe2O7", "space_group": "P-42_1m", "property": "phonon spectrum", "method": {"name": "harmonic phonons by finite displacements in r²SCAN+U", "program": "The DFT code for the forces and phonopy 4.13 for the interpolation, with our own scripts for the force constants and sums", "known_error": "In our tests of r²SCAN on magnetic insulators, mostly with a U, the highest optical frequency at Γ, without any longitudinal shift, was typically 1% from the measured one and at worst 35% (17 crystals), and the entropy, which lacks the spins' part, up to 22% too low (4)."}, "notes": ["The force constants are from frozen waves at 6 distinct wavevectors, on a superlattice that is at least 10 Å across.", "The LO–TO splitting is from Born charges and ε∞ found by perturbation theory with PBEsol+U, on the crystal as relaxed in PBEsol+U, with a U of 3.5 eV on Fe, so the longitudinal modes and the highest frequency are less sure than the rest.", "The optical frequencies at Γ are without the shift of the longitudinal modes.", "The sums over the modes are given whether or not the crystal survives to each temperature, and leave out anharmonicity, thermal expansion and the spins' part.", "An instability between the calculated wavevectors could be missed, as could a weak one to a uniform strain.", "The Debye temperature is that of a Debye spectrum with the same mean frequency, and can lie far from the usual one, which rests on the sound waves.", "The dispersion's lines are in the reciprocal axes of the conventional cell, and run from Γ up to the wave that doubles the primitive cell. A point with * is interpolated, which is least sure for the lowest branches, and can make a real mode imaginary. At ζ = 0 the longitudinal modes have their shift for that direction.", "The remaining notes are on the crystal's structure and ground state.", "In our tests on oxides, the gap in r²SCAN with a U missed measured ones by 0.5 eV on average, and was about as often too wide as too narrow.", "r²SCAN+U can choose the wrong magnetic order, or give one to a crystal that really has none."], "caution": "The crystal's structure or ground state is in some doubt; see the notes after the results.", "structure": {"cell": {"a": 8.516, "c": 5.493}, "sites": [["Ba", "4e", 0.1662, 0.6662, 0.4921], ["Fe", "2a", 0, 0, 0], ["Ge", "4e", 0.3615, 0.8615, 0.0351], ["O", "2c", 0, 0.5, 0.8419], ["O", "4e", 0.3642, 0.8642, 0.7209], ["O", "8f", 0.0793, 0.1879, 0.8187]], "relaxed_in": "r²SCAN+U (U = 2.5 eV on Fe)", "starting_structure": "a calculated one from the Materials Project"}, "values": {"has_imaginary_modes": false, "highest_frequency_cm-1": 843, "optical_frequencies_at_gamma_cm-1": [51, 61, 61, 83, 87, 87, 89, 100, 100, 103, 103, 110, 110, 115, 119, 120, 137, 141, 143, 143, 150, 150, 150, 177, 177, 197, 197, 213, 220, 220, 220, 236, 248, 248, 267, 268, 268, 297, 299, 307, 307, 344, 359, 388, 388, 391, 411, 414, 414, 435, 439, 463, 463, 483, 493, 698, 698, 704, 704, 709, 758, 759, 759, 761, 763, 777, 779, 836, 836], "highest_longitudinal_frequency_at_gamma_cm-1": 843, "frequencies_at_zone_boundary_cm-1": {"X": [43, 43, 48, 48, 72, 72, 79, 79, 82, 82, 91, 91, 105, 105, 113, 113, 119, 119, 134, 134, 137, 137, 154, 154, 158, 158, 178, 178, 188, 188, 208, 208, 218, 218, 246, 246, 256, 256, 258, 258, 309, 309, 332, 332, 365, 365, 390, 390, 396, 396, 419, 419, 450, 450, 456, 456, 490, 490, 700, 700, 707, 707, 755, 755, 761, 761, 764, 764, 779, 779, 839, 839], "M": [54, 54, 63, 63, 65, 65, 66, 66, 87, 87, 90, 90, 101, 101, 114, 114, 117, 117, 139, 139, 144, 144, 154, 154, 154, 154, 163, 163, 189, 189, 210, 210, 219, 219, 240, 240, 252, 252, 280, 280, 305, 305, 321, 321, 372, 372, 393, 393, 402, 402, 405, 405, 449, 449, 458, 458, 491, 491, 703, 703, 704, 704, 753, 753, 761, 761, 766, 766, 780, 780, 838, 838], "R": [55, 55, 64, 64, 68, 68, 77, 77, 87, 87, 92, 92, 95, 95, 100, 100, 112, 112, 122, 122, 135, 135, 150, 150, 159, 159, 173, 173, 184, 184, 197, 197, 215, 215, 249, 249, 260, 260, 281, 281, 305, 305, 325, 325, 350, 350, 377, 377, 383, 383, 416, 416, 444, 444, 465, 465, 511, 511, 699, 699, 709, 709, 736, 736, 761, 761, 775, 775, 793, 793, 831, 831], "Z": [55, 55, 55, 65, 65, 68, 73, 76, 76, 88, 88, 91, 100, 100, 103, 112, 112, 113, 113, 115, 124, 130, 151, 152, 152, 170, 171, 171, 191, 193, 199, 213, 221, 221, 244, 244, 255, 274, 288, 288, 294, 297, 310, 310, 348, 368, 368, 369, 370, 412, 412, 416, 428, 453, 469, 469, 504, 517, 698, 698, 703, 703, 712, 757, 766, 767, 768, 768, 783, 812, 831, 831], "A": [57, 57, 63, 63, 65, 65, 77, 77, 86, 86, 91, 91, 98, 98, 102, 102, 111, 111, 137, 137, 143, 143, 147, 147, 149, 149, 160, 160, 190, 190, 202, 202, 210, 210, 240, 240, 265, 265, 283, 283, 306, 306, 321, 321, 357, 357, 373, 373, 396, 396, 406, 406, 447, 447, 459, 459, 512, 512, 702, 702, 706, 706, 749, 749, 752, 752, 779, 779, 788, 788, 831, 831]}, "dispersion_cm-1": {"(ζ, 0, 0)": {"ζ = 0": [0, 0, 0, 51, 61, 61, 83, 87, 89, 92, 100, 103, 103, 107, 110, 110, 115, 119, 120, 137, 141, 143, 143, 150, 150, 156, 177, 183, 197, 197, 213, 220, 220, 226, 236, 248, 248, 267, 268, 269, 297, 299, 307, 344, 359, 369, 388, 391, 398, 411, 414, 425, 435, 439, 463, 464, 483, 493, 698, 702, 704, 709, 750, 758, 759, 761, 763, 763, 777, 779, 836, 843], "ζ = 1/4*": [24, 27, 46, 54, 58, 64, 80, 82, 87, 89, 95, 99, 102, 104, 110, 112, 117, 124, 126, 134, 139, 144, 146, 149, 155, 156, 176, 179, 198, 202, 205, 207, 219, 227, 240, 247, 250, 258, 263, 266, 304, 305, 316, 348, 351, 379, 381, 392, 397, 405, 415, 423, 440, 446, 459, 462, 486, 493, 699, 701, 705, 708, 752, 757, 759, 761, 763, 764, 778, 779, 837, 842], "ζ = 1/2": [43, 43, 48, 48, 72, 72, 79, 79, 82, 82, 91, 91, 105, 105, 113, 113, 119, 119, 134, 134, 137, 137, 154, 154, 158, 158, 178, 178, 188, 188, 208, 208, 218, 218, 246, 246, 256, 256, 258, 258, 309, 309, 332, 332, 365, 365, 390, 390, 396, 396, 419, 419, 450, 450, 456, 456, 490, 490, 700, 700, 707, 707, 755, 755, 761, 761, 764, 764, 779, 779, 839, 839]}, "(ζ, ζ, 0)": {"ζ = 0": [0, 0, 0, 51, 61, 61, 83, 87, 89, 92, 100, 103, 103, 107, 110, 110, 115, 119, 120, 137, 141, 143, 143, 150, 150, 156, 177, 183, 197, 197, 213, 220, 220, 226, 236, 248, 248, 267, 268, 269, 297, 299, 307, 344, 359, 369, 388, 391, 398, 411, 414, 425, 435, 439, 463, 464, 483, 493, 698, 702, 704, 709, 750, 758, 759, 761, 763, 763, 777, 779, 836, 843], "ζ = 1/4*": [33, 35, 57, 59, 61, 65, 75, 78, 86, 88, 89, 95, 100, 106, 111, 115, 119, 123, 131, 131, 142, 144, 146, 150, 151, 157, 171, 182, 183, 204, 207, 211, 219, 219, 245, 246, 250, 252, 263, 276, 305, 311, 314, 337, 358, 378, 389, 390, 397, 406, 409, 416, 442, 453, 456, 460, 488, 492, 699, 703, 704, 708, 752, 756, 760, 761, 763, 766, 779, 780, 837, 841], "ζ = 1/2": [54, 54, 63, 63, 65, 65, 66, 66, 87, 87, 90, 90, 101, 101, 114, 114, 117, 117, 139, 139, 144, 144, 154, 154, 154, 154, 163, 163, 189, 189, 210, 210, 219, 219, 240, 240, 252, 252, 280, 280, 305, 305, 321, 321, 372, 372, 393, 393, 402, 402, 405, 405, 449, 449, 458, 458, 491, 491, 703, 703, 704, 704, 753, 753, 761, 761, 766, 766, 780, 780, 838, 838]}, "(0, 0, ζ)": {"ζ = 0": [0, 0, 0, 51, 61, 61, 83, 87, 87, 89, 100, 100, 103, 103, 110, 110, 115, 120, 122, 137, 143, 143, 143, 150, 150, 177, 177, 194, 197, 197, 213, 220, 220, 221, 236, 248, 248, 267, 268, 268, 297, 299, 307, 307, 344, 359, 388, 388, 397, 411, 414, 414, 435, 451, 463, 463, 493, 518, 698, 698, 704, 704, 709, 758, 759, 759, 763, 777, 779, 810, 836, 836], "ζ = 1/4*": [36, 36, 52, 64, 64, 70, 75, 82, 82, 84, 98, 98, 103, 106, 106, 106, 110, 113, 115, 125, 130, 130, 151, 151, 157, 174, 174, 181, 192, 192, 209, 215, 221, 221, 246, 246, 255, 265, 277, 277, 296, 298, 309, 309, 346, 361, 378, 378, 386, 413, 413, 413, 431, 452, 466, 466, 500, 517, 698, 698, 704, 704, 711, 757, 763, 763, 766, 772, 781, 811, 833, 833], "ζ = 1/2": [55, 55, 55, 65, 65, 68, 73, 76, 76, 88, 88, 91, 100, 100, 103, 112, 112, 113, 113, 115, 124, 130, 151, 152, 152, 170, 171, 171, 191, 193, 199, 213, 221, 221, 244, 244, 255, 274, 288, 288, 294, 297, 310, 310, 348, 368, 368, 369, 370, 412, 412, 416, 428, 453, 469, 469, 504, 517, 698, 698, 703, 703, 712, 757, 766, 767, 768, 768, 783, 812, 831, 831]}}, "density_of_states": {"bin_width_cm-1": 50, "percent_of_modes": [2, 16, 15, 10, 8, 6, 6, 8, 5, 5, 2, 0, 0, 1, 6, 9, 3]}, "mean_frequency_cm-1": 327, "mean_frequency_by_element_cm-1": {"Ba": 96, "Fe": 196, "Ge": 293, "O": 422}, "debye_temperature_of_the_mean_frequency_K": 627, "widest_gap_cm-1": 180, "branch_groups": [{"branches": 34, "range_cm-1": [0, 227], "kinetic_energy_percent": {"Ba": 35, "O": 32, "Ge": 20, "Fe": 13}}, {"branches": 22, "range_cm-1": [236, 469], "kinetic_energy_percent": {"O": 78, "Ge": 15}}, {"branches": 2, "range_cm-1": [483, 518], "kinetic_energy_percent": {"O": 81, "Ge": 17}}, {"branches": 12, "range_cm-1": [698, 812], "kinetic_energy_percent": {"O": 85, "Ge": 14}}, {"branches": 2, "range_cm-1": [831, 843], "kinetic_energy_percent": {"O": 96}}], "zero_point_energy_meV_per_atom": 60.8, "vibrational_free_energy_meV_per_atom": {"50 K": 60, "100 K": 58, "200 K": 44, "298 K": 23, "600 K": -80, "1000 K": -272}, "vibrational_entropy_J_per_K_mol_atoms": {"50 K": 2.7, "100 K": 8.1, "200 K": 17.4, "298 K": 24.6, "600 K": 39.7, "1000 K": 51.9}, "isochoric_heat_capacity_J_per_K_mol_atoms": {"50 K": 5.2, "100 K": 10.5, "200 K": 16.4, "298 K": 19.6, "600 K": 23.2, "1000 K": 24.3}, "isochoric_specific_heat_at_298_K_J_per_g_K": 0.4, "mean_on_site_force_constant_N_per_m": {"Ba": 92, "Fe": 171, "Ge": 585, "O": 222}, "rms_displacement_along_one_axis_at_298_K_Å": {"Ba": 0.098, "Fe": 0.097, "Ge": 0.08, "O": 0.112}, "rms_displacement_along_one_axis_at_0_K_Å": {"Ba": 0.039, "Fe": 0.046, "Ge": 0.038, "O": 0.063}, "rms_displacement_by_axis_at_298_K_Å": {"Ba": {"c": 0.095, "perpendicular to c": 0.099}, "Fe": {"c": 0.117, "perpendicular to c": 0.085}, "Ge": {"c": 0.078, "perpendicular to c": 0.082}, "O": {"c": 0.099, "perpendicular to c": 0.117}}}, "ground_state": {"method": "r²SCAN+U", "program": "dft", "energy_above_hull_meV_per_atom": 0, "magnetic_order": "antiferromagnetic"}, "notes_on_the_results": {"notes": ["The zone's boundary is listed only where a wave doubles the cell. The softest mode there has 51% of its kinetic energy on Ba, 22% on O and 19% on Ge, and moves the atoms mostly along c. O moves furthest.", "The forces are those of its calculated antiferromagnetic order at 0 K.", "The remaining notes are on the crystal's structure and ground state.", "The lowest calculated mixture of competing phases rests on the fitted energy of Fe, with which that metal's compounds are usually off by 0.1 eV for each of its atoms, and seldom by over 0.3. Alloys and other metal-rich compounds of Fe are left out in r²SCAN+U, and one of them might lower the mixture."]}, "run_times": {"this_property": ["r²SCAN+U single point, 93 runs (spin-polarised): from 27 s (24 atoms, 64 k-points) to 4.2 min (48 atoms, 32 k-points) on 16 vCPUs (AMD EPYC), summing to 3.0 h.", "PBEsol+U single point, 4 runs (24 atoms, spin-polarised): from 13 s (16 k-points, light settings) to 24 s (24 k-points) on 4 vCPUs (AMD EPYC), summing to 70 s.", "PBEsol+U single point (24 atoms, 175 k-points, spin-polarised): 29 s on 16 vCPUs (AMD EPYC).", "PBEsol+U search for the lowest filling of the orbitals, 2 runs (24 atoms, 8 k-points, spin-polarised, light settings): 12 to 40 s each on 4 vCPUs (AMD EPYC).", "PBEsol+U relaxation (24 atoms, 24 k-points, spin-polarised, 6 steps): 21 s on 16 vCPUs (AMD EPYC).", "PBEsol+U single point with band energies, 2 runs (24 atoms, 175 k-points, spin-polarised): 29 s (bands at 27 k-points) and 33 s (bands at 10 k-points) on 16 vCPUs (AMD EPYC).", "PBEsol+U DFPT permittivity and Born charges with their ground state (24 atoms, 54 k-points, 96-point k-mesh for the field's response in a reduced basis, spin-polarised): 8.3 min on 16 vCPUs (AMD EPYC).", "phonopy, phonon spectrum and thermal properties from given force constants (24 atoms): 6 s on 4 vCPUs (Intel Xeon).", "phonopy, phonon density of states from given force constants (24 atoms): 2 s on 4 vCPUs (Intel Xeon).", "phonopy, phonon dispersion from given force constants (24 atoms): 2 s on 4 vCPUs (Intel Xeon).", "Together these used 51 vCPU-hours."]}}